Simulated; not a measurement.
{"formula": "Al4B6O15", "space_group": "R3", "property": "vacancy", "of": {"defect": "B vacancy", "charge": 0}, "method": {"name": "r²SCAN supercell, relaxed in a fixed cell", "program": "dft", "known_error": "In 25 pure metals the vacancy's energy was 0.3 eV from the measured one on average and up to 1.1 eV off, and five vacancies other than O's in compounds with a gap were 0.2 to 1.1 eV too low; no alloy or metallic compound was checked, and of magnetic compounds only two oxides, whose O vacancies were 0.3 and 0.9 eV too high."}, "notes": ["Only the neutral defect was calculated, though in a crystal with a gap a charged one may cost less.", "An element's sites are numbered in the order in which the structure lists them.", "The remaining notes are on the crystal's structure and ground state.", "The gap in r²SCAN is typically 20 to 30% too narrow, by our tests."], "structure": {"cell": {"a": 11.44, "c": 6.48}, "sites": [["Al", "3a", 0, 0, 0], ["Al", "9b", 0.0243, 0.7675, 0.0578], ["B", "9b", 0.185, 0.0422, 0.3136], ["B", "9b", 0.1968, 0.1356, 0.6579], ["O", "9b", 0.0578, 0.155, 0.1805], ["O", "9b", 0.0702, 0.6844, 0.2594], ["O", "9b", 0.1549, 0.1176, 0.8594], ["O", "9b", 0.1622, 0.0274, 0.5254], ["O", "9b", 0.1748, 0.7979, 0.8999]], "relaxed_in": "r²SCAN", "starting_structure": "a calculated one from the Materials Project"}, "values": {"formation_energy_with_its_atom_put_in_its_element_eV": null, "element_as": null, "change_of_net_moment_muB": null}, "ground_state": {"method": "r²SCAN", "program": "dft", "energy_above_hull_meV_per_atom": 0, "magnetic_order": "none"}, "notes_on_the_results": {"notes": ["Its energy isn't settled. Of the 48 atoms over 5.1 Å away, it moves 1 by more than the 0.5 Å that is allowed. The largest such move is B's 0.62 Å, so the supercell may be too small for it, or the crystal unstable. In a supercell of 100 atoms that repeats every 10.9 Å, the calculation gave 9.76 eV for the vacancy on B2, against α-rhombohedral B (space group R-3m). The cell's net moment changed by 1.00 μB. A lone vacancy's energy in this crystal may be very different, so nothing here counts as a value. A learned potential (PET-OMat) gave DFT its first guess. 12 further starting structures for DFT had a new bond between two of the vacancy's anions, or one anion moved into the empty site. Those gave no clearly lower form."]}, "run_times": {"this_property": ["The learned potential PET-OMat, relaxations of a supercell with a vacancy (99 atoms, 2 defect positions): 2.7 min on 16 vCPUs (AMD EPYC).", "r²SCAN relaxation in a fixed cell, 35 runs (9 k-points): from 26 s (99 atoms, 11 steps) to 3.1 min (99 atoms, spin-polarised, 20 steps) on 16 vCPUs, summing to 44 min.", "r²SCAN single point, 34 runs (99 atoms, spin-polarised): from 21 s (9 k-points) to 2.8 min (3×3×3 k-mesh) on 16 vCPUs, summing to 23 min.", "r²SCAN single point, 2 runs (25 atoms): 22 s (36 k-points) and 30 s (108 k-points) on 4 vCPUs (Intel Xeon).", "Together these used 19 vCPU-hours.", "Its runs, timed or not, include those on the perfect crystal, but not any shared ones behind its element's energy."]}}